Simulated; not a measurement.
{"formula": "LiUBr2Cl4", "space_group": "C2", "property": "magnetic ordering temperature, exchange couplings and magnons", "method": {"name": "r²SCAN+rVV10 fit to collinear orders' energies, with a classical Monte Carlo", "program": "The DFT code and UppASD 6.0.2", "known_error": "Our tests had too few crystals with such spins to give its error."}, "notes": ["The couplings are from the energies of collinear orders, with the relaxed crystal held. 16 runs were made, in cells of up to 32 atoms. The k-meshes have 12 to 24 points.", "The Curie–Weiss temperature is much rougher than an ordering temperature, and can have the wrong sign where couplings compete.", "With the same couplings, quantum spins S would have mean-field and Curie–Weiss temperatures (S + 1)/S times as large as these classical ones.", "The remaining notes are on the crystal's structure and ground state.", "A partly filled 5f shell has several states in r²SCAN, and a calculation can end in one that is up to 0.1 eV per atom above the lowest, with another gap and another ranking of the magnetic orders.", "The ground state's moments on uranium are the spins alone, without the orbital moments that spin–orbit coupling brings. The real moments on uranium, and their order, may be quite different, or they may vanish.", "r²SCAN puts the filled 5f levels of uranium too high and the empty ones too low, so the real gap may be much wider than r²SCAN's, as it was by 1.5 to 2 eV in our tests of three dioxides.", "With spin–orbit coupling a gap in r²SCAN+rVV10 is usually too narrow, so it needn't be nearer the real one than the gap without.", "r²SCAN+rVV10 can choose the wrong magnetic order, or give one to a crystal that really has none."], "caution": "Some of these results are doubtful; see the notes after them.", "values": {"neel_temperature_K": null}, "structure": {"cell": {"a": 6.539, "b": 11.123, "c": 6.533, "beta": 111.3}, "sites": [["Li", "2a", 0, 0, 0], ["U", "2b", 0, 0.1687, 0.5], ["Br", "4c", 0.2499, 0.9951, 0.7589], ["Cl", "4c", 0.2475, 0.3246, 0.7474], ["Cl", "4c", 0.2321, 0.1579, 0.2627]], "relaxed_in": "r²SCAN+rVV10", "starting_structure": "a calculated one, made by putting other elements into a structure from the Materials Project or the Crystallography Open Database and relaxing it with the learned potential PET-OMat"}, "ground_state": {"method": "r²SCAN+rVV10", "program": "dft", "energy_above_hull_meV_per_atom": 12, "magnetic_order": "antiferromagnetic"}, "notes_on_the_results": {"notes": ["Because of the f moments of U, none of the figures below is given as a value.", "They are fitted to E = −Σ J e·e over pairs of unit vectors, so a positive J favours parallel spins. There are 5 couplings, out to 8.3 Å, which take in those of longer bonds. The fit misses the energies by 0.00 meV per spin, where those energies span 0.59 meV per spin. The spins are U 1.0 μB, by the orders' net moments. Spin–orbit coupling is left out, and the functional describes the f moments of U badly, so what follows may be far from the truth.", "The chief couplings in meV, each with the first atom's number of such neighbours and how their spins lie: U–U +0.02 (4 at 6.45 Å, parallel), +0.02 (2 at 6.54 Å, parallel), +0.01 (2 at 6.54 Å, opposed), −0.22 (2 at 7.38 Å, opposed), −0.03 (4 at 8.29 Å, opposed).", "All of one atom's couplings add up to: U +0.68 meV. In such a sum each counts as positive where it favours this order. In the model, parallel spins lie 0.56 meV per spin above this order, with the structure held.", "In the model this order is stable against every small turn, so no spiral, canting or other order lies lower.", "In a classical Monte Carlo (UppASD) it orders at 1.7 K, against 2.6 K in mean field. The Curie–Weiss temperature is −1.7 K for these classical spins.", "Magnons, by UppASD's linear spin-wave theory without anisotropy: their band is 1.5 meV wide, and long waves travel at 1.2 km/s in the fastest direction and 0.33 in the slowest.", "The remaining notes are on the crystal's structure and ground state.", "The crystal's relaxation moved far from the starting structure.", "The crystal's strongest bonds, judged by their lengths, formed chains before its relaxation, and now form a three-dimensional network."]}, "run_times": {"this_property": ["r²SCAN+rVV10 single point, 14 runs (spin-polarised): from 6 s (16 atoms, 24 k-points) to 29 s (32 atoms, 12 k-points) on 16 vCPUs, summing to 3.4 min.", "r²SCAN+rVV10 single point, 2 runs (16 atoms, 18 k-points, spin-polarised): 25 to 40 s each on 4 vCPUs.", "UppASD, classical Heisenberg Monte Carlo temperature scan with the model's ground state and spin waves (2 spins and 14 couplings per cell, supercells of some thousands of spins): 21 s on 16 vCPUs (AMD EPYC).", "Together these used 64 vCPU-minutes."]}}